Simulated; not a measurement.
{"series": "Ions by the loss of OH from AlFₙ(OH), in the gas", "what_changes": "the number of F ligands, n", "about": "These values are gathered from the members' own records, and the series may have further members that aren't given here. A pair of members is compared in the methods that have both. The methods disagree on it if two put it in opposite orders, each by more than any stated margin, and it's otherwise too close to tell if one is within that margin. Signs are counted likewise. A percentage is null where the mean size is within the margin. Agreement between methods doesn't show that they're right.", "quantities": [{"quantity": "the threshold at 0 K of dissociative attachment, with the electron on what is lost, in eV", "methods_and_checks": ["A threshold is the least energy that an electron has to bring for the parts at rest, with no barrier or resonance calculated, and a negative one means that the step gives out energy. Single points in PySCF, in a triple-zeta basis with diffuse functions (quadruple zeta for CCSD(T)), on ωB97X-D3(BJ) structures, with a shared spin–orbit shift and, unless the value is vertical, zero-point energy. A member may never have been made. Each ion has the lowest form that any start reached. Other isomers weren't searched for, and may lie lower. Thresholds of attachment aren't checked against measurements."], "members": [{"member": "e⁻ + Al(OH) → Al + OH⁻", "ωB97M-V": 3.97, "PBE0-D3(BJ)": 3.82, "r²SCAN-D4": 3.84, "B2GP-PLYP-D3(BJ)": 3.84, "CCSD(T)": 3.84}, {"member": "e⁻ + AlF(OH) → AlF + OH⁻", "ωB97M-V": 1.38, "PBE0-D3(BJ)": 1.72, "r²SCAN-D4": 1.9, "B2GP-PLYP-D3(BJ)": 1.59, "CCSD(T)": 1.51}], "agreement": {"margin": 0.05, "all methods": {"on_each_member's_sign": {"agree": 2, "disagree": 0}, "on_each_pair's_order": {"agree": 1, "disagree": 0}}, "PBE0-D3(BJ) against ωB97M-V": {"on_each_member's_sign": {"agree": 2, "disagree": 0}, "on_each_pair's_order": {"agree": 1, "disagree": 0}, "mean_difference": 0.095, "mean_absolute_difference_as_percent_of_the_mean_size": 9.2, "mean_absolute_difference_in_changes_between_members_as_percent_of_their_mean_size": 18.9}, "r²SCAN-D4 against ωB97M-V": {"on_each_member's_sign": {"agree": 2, "disagree": 0}, "on_each_pair's_order": {"agree": 1, "disagree": 0}, "mean_difference": 0.195, "mean_absolute_difference_as_percent_of_the_mean_size": 12.1, "mean_absolute_difference_in_changes_between_members_as_percent_of_their_mean_size": 25.1}, "B2GP-PLYP-D3(BJ) against ωB97M-V": {"on_each_member's_sign": {"agree": 2, "disagree": 0}, "on_each_pair's_order": {"agree": 1, "disagree": 0}, "mean_difference": 0.04, "mean_absolute_difference_as_percent_of_the_mean_size": 6.4, "mean_absolute_difference_in_changes_between_members_as_percent_of_their_mean_size": 13.1}, "CCSD(T) against ωB97M-V": {"on_each_member's_sign": {"agree": 2, "disagree": 0}, "on_each_pair's_order": {"agree": 1, "disagree": 0}, "mean_difference": 0.0, "mean_absolute_difference_as_percent_of_the_mean_size": 4.9, "mean_absolute_difference_in_changes_between_members_as_percent_of_their_mean_size": 10.0}}}, {"quantity": "the threshold at 0 K of dissociative ionisation, in eV", "methods_and_checks": ["A threshold is the least energy that an electron has to bring for the parts at rest, with no barrier or resonance calculated, and a negative one means that the step gives out energy. Single points in PySCF, in a triple-zeta basis with diffuse functions (quadruple zeta for CCSD(T)), on ωB97X-D3(BJ) structures, with a shared spin–orbit shift and, unless the value is vertical, zero-point energy. A member may never have been made. Each ion has the lowest form that any start reached. Other isomers weren't searched for, and may lie lower. The check that follows covers only the members that are marked as within it. On 16 measured thresholds of dissociative ionisation (of halomethanes, three hydrides and three carbonyls), ωB97M-V is off by a mean of 0.25 eV (2.1%), which passes the limit of 3% that was set beforehand, as do its trends."], "members": [{"member": "e⁻ + Al(OH) → Al⁺ + OH + 2 e⁻", "ωB97M-V": 11.34, "PBE0-D3(BJ)": 11.48, "r²SCAN-D4": 11.61, "B2GP-PLYP-D3(BJ)": 11.46, "CCSD(T)": 11.59}, {"member": "e⁻ + AlF(OH) → AlF⁺ + OH + 2 e⁻", "ωB97M-V": 12.84, "PBE0-D3(BJ)": 12.88, "r²SCAN-D4": 12.92, "B2GP-PLYP-D3(BJ)": 12.89, "CCSD(T)": 12.96}], "agreement": {"margin": 0.05, "all methods": {"on_each_member's_sign": {"agree": 2, "disagree": 0}, "on_each_pair's_order": {"agree": 1, "disagree": 0}}, "PBE0-D3(BJ) against ωB97M-V": {"on_each_member's_sign": {"agree": 2, "disagree": 0}, "on_each_pair's_order": {"agree": 1, "disagree": 0}, "mean_difference": 0.09, "mean_absolute_difference_as_percent_of_the_mean_size": 0.7, "mean_absolute_difference_in_changes_between_members_as_percent_of_their_mean_size": 6.7}, "r²SCAN-D4 against ωB97M-V": {"on_each_member's_sign": {"agree": 2, "disagree": 0}, "on_each_pair's_order": {"agree": 1, "disagree": 0}, "mean_difference": 0.175, "mean_absolute_difference_as_percent_of_the_mean_size": 1.4, "mean_absolute_difference_in_changes_between_members_as_percent_of_their_mean_size": 12.7}, "B2GP-PLYP-D3(BJ) against ωB97M-V": {"on_each_member's_sign": {"agree": 2, "disagree": 0}, "on_each_pair's_order": {"agree": 1, "disagree": 0}, "mean_difference": 0.085, "mean_absolute_difference_as_percent_of_the_mean_size": 0.7, "mean_absolute_difference_in_changes_between_members_as_percent_of_their_mean_size": 4.7}, "CCSD(T) against ωB97M-V": {"on_each_member's_sign": {"agree": 2, "disagree": 0}, "on_each_pair's_order": {"agree": 1, "disagree": 0}, "mean_difference": 0.185, "mean_absolute_difference_as_percent_of_the_mean_size": 1.5, "mean_absolute_difference_in_changes_between_members_as_percent_of_their_mean_size": 8.7}}}]}